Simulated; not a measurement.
{"formula": "Y6P2Se3S", "space_group": "C2/m", "property": "optical response and colour of a metal", "method": {"name": "r²SCAN", "program": "dft", "known_error": "In our tests on 21 metals, its reflectance near 633 nm missed the measured one by 4 percentage points in the median, but by 19 to 28 in copper, TiN and AuAl₂, and in an earlier test by 38 in VN."}, "notes": ["The spectrum is that of independent particles, without local fields or spin–orbit coupling. The free electrons' damping isn't calculated, but taken as 0.1 eV. The transitions between bands are smeared by 0.1 eV, and their lifetimes, which would smooth peaks and dips, are left out.", "A reflectance is a flat surface's at normal incidence, and the colour is that of its mirror reflection in daylight. They and ε are means over polarisations. The film is free-standing and has that mean ε, and the sunlight is AM1.5G. The sphere is far smaller than the wavelength, and a value for a range is a mean over photon energy. The dip is the lowest clear local minimum from 390 to 750 nm, and its place is only rough.", "The lowest plasmon is taken as the first energy at which ε₁ rises through zero with an ε₂ under 2, or under 5 if that zero is sharp. The strongest peak of energy loss can lie far higher."], "values": {"unscreened_plasma_energy_of_free_electrons_eV": 3.79, "least_unscreened_plasma_energy_over_polarisations_eV": 3.08, "polarisation_of_plasmon_and_onset": "in the direction in which the crystal conducts best", "lowest_plasmon_eV": 2.13, "interband_onset_eV": null, "width_of_clear_window_above_plasmon_eV": 0.0, "reflectance_percent": {"450 nm": 18, "550 nm": 10, "633 nm": 46, "650 nm": 52}, "permittivity_at_633_nm": {"ε1": -1.6, "ε2": 2.7}, "dip_in_reflectance": {"wavelength_nm": 530, "reflectance_percent": 9}, "interband_ε2": {"0.5 eV": 36, "0.75 eV": 7.8, "1 eV": 5.7, "1.25 eV": 14, "1.5 eV": 6.0, "2 eV": 2.4, "3 eV": 3.4, "5 eV": 7.6}, "plasmonic_quality_−ε1/ε2_at_633_nm": 0.59, "colour_CIELAB": {"L*": 50, "a*": 38, "b*": 2, "C*": 38}, "sunlight_absorbed_by_an_opaque_piece_percent": 48, "daylight_through_a_10_nm_film_percent": 79, "width_of_hyperbolic_range_eV": 0.18, "absorption_of_a_small_sphere_in_water_um2_per_um3": {"400 to 700 nm": 24, "700 to 1350 nm": 15}, "mean_interband_ε2_from_800_to_2500_nm": 11}, "structure": {"cell": {"a": 17.652, "b": 4.007, "c": 8.115, "beta": 104.4}, "sites": [["Y", "4i", 0.1639, 0, 0.599], ["Y", "4i", 0.1724, 0, 0.0704], ["Y", "4i", 0.4935, 0, 0.2597], ["P", "4i", 0.3339, 0, 0.168], ["Se", "2a", 0, 0, 0], ["Se", "4i", 0.3348, 0, 0.6661], ["S", "2c", 0, 0, 0.5]], "relaxed_in": "r²SCAN", "starting_structure": "a calculated one from the Alexandria database"}, "ground_state": {"method": "r²SCAN", "program": "dft", "energy_above_hull_meV_per_atom": 3, "magnetic_order": "none"}, "notes_on_the_results": {"notes": ["The free electrons' plasma energy is 3.79 eV (4.3 along b, 3.9 at 36° from c and 3.1 at 21° from a). The plasmon is given for light polarised in the direction in which the crystal conducts best. With the transitions between bands, the lowest plasmon lies at 2.13 eV, where that polarisation's ε₁ rises through zero and ε₂, with the free electrons' part, is 1.3.", "Up to 8 eV, the mean ε₂ of the transitions between bands has local peaks of 14 at 1.2 eV and 8.3 at 5.3 eV. For light polarised in the direction in which the crystal conducts best, the ε₂ of the transitions between bands is already over 1 at 0.3 eV, the lowest energy that is looked at, so no onset is given. It is over 1 at the plasmon, so no clear window, in which it would stay under 1, opens there.", "At 633 nm, by axis, ε is −1.7 + 1.6i at 48° from a, −1.7 + 1.5i along b and −1.4 + 5.0i at 33° from c. Depending on the polarisation, the reflectance runs from 39 to 50%, a contrast of 12 points by the unrounded values.", "Between 0.5 and 5 eV, a small sphere of it in water absorbs with its most prominent peak at 1.82 eV, where its cross-section for each volume is 81 μm² per μm³ and ε is −3.3 + 1.8i for the polarisation that absorbs most. The sphere's plasmon needs ε₁ near −3.5 and a small ε₂.", "From 0.91 eV to 1.09 eV the crystal is hyperbolic: ε₁ is negative for one polarisation and positive for another, and in both larger in size than ε₂. The loss matters least at 1.00 eV, where ε is −24 + 5.6i along b and 12 + 9.0i at 36° from c. Its lower end is set by the positive ε₁, and just beyond it ε is 5.3 + 5.7i at 34° from c. Its upper end is set by the positive ε₁, and just beyond it ε is 17 + 18i at 37° from c."]}, "run_times": {"this_property": ["r²SCAN single point with independent-particle optics (12 atoms, 240 k-points, 108 empty bands, k·p interpolation between the k-points): 25 min on 16 vCPUs (AMD EPYC)."]}}